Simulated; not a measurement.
{"formula": "Y3CuAl3", "space_group": "C2/m", "property": "plasma frequency and Fermi velocity", "method": {"name": "r²SCAN", "program": "The DFT code and BoltzTraP2 26.3.1", "known_error": "In our tests on 28 metals, its plasma frequencies missed the measured ones by 13% in the median and were mostly too high, most of all in the magnets Fe and FeSn, at 1.7 and 2.6 times the measured."}, "notes": ["BoltzTraP2 interpolated the bands from 1504 irreducible k-points. The sums over the Fermi surface are at 300 K, without spin–orbit coupling. The plasma frequency is Drude's, unscreened. All electrons are taken to have one mean free path λ, which isn't calculated. Correlations that make electrons heavier are left out.", "These are the figures of the magnetic order that is given, and can change much with that order."], "caution": "The crystal's structure or ground state is in some doubt; see the notes after the results.", "values": {"plasma_frequency_eV": 2.55, "rms_fermi_velocity_1e5_m_per_s": 3.0, "resistivity_times_mean_free_path_1e-16_ohm_m2": 24.5, "lowest_plasma_frequency_eV": 1.85, "highest_plasma_frequency_eV": 3.11, "resistivity_times_mean_free_path_along_best_axis_1e-16_ohm_m2": 16.8, "resistivity_times_mean_free_path_along_worst_axis_1e-16_ohm_m2": 42.0, "spin_polarisation_of_current_percent": 10}, "structure": {"cell": {"a": 10.815, "b": 4.388, "c": 14.365, "beta": 110.54}, "sites": [["Y", "4i", 0.0304, 0, 0.3826], ["Y", "4i", 0.1015, 0, 0.9204], ["Y", "4i", 0.2483, 0, 0.2287], ["Cu", "4i", 0.2511, 0, 0.6016], ["Al", "4i", 0.3558, 0, 0.4597], ["Al", "4i", 0.3906, 0, 0.923], ["Al", "4i", 0.453, 0, 0.7602]], "relaxed_in": "r²SCAN", "starting_structure": "a calculated one from the Alexandria database"}, "ground_state": {"method": "r²SCAN", "program": "dft", "energy_above_hull_meV_per_atom": 30, "magnetic_order": "ferromagnetic"}, "notes_on_the_results": {"notes": ["The plasma frequency is 3.11 eV along b, 2.52 along a and 1.85 normal to the ab plane, with a root mean square of 2.55.", "The resistivity times λ is 16.8 × 10⁻¹⁶ Ω m² along b, 25.6 at 2° from a and 42.0 at 2° from the normal to the ab plane, with a harmonic mean of 24.5.", "The mean plasma frequency is 1.89 eV for the majority spin and 1.71 eV for the minority spin, which add in squares. In these sums the two spins have 0.35 and 0.28 states per eV and atom, with root-mean-square velocities of 3.00 and 2.99 × 10⁵ m/s. With one relaxation time, the current's spin polarisation is 10%, in favour of the majority spin.", "The remaining notes are on the crystal's structure and ground state.", "DFT often gives a metal weak moments that the real one lacks, so this one's may not be real."]}, "run_times": {"this_property": ["r²SCAN single point with band energies, 9 runs (14 atoms, 288 k-points, spin-polarised): from 37 s (bands at 82 k-points) to 58 s (bands at 502 k-points) on 16 vCPUs (AMD EPYC), summing to 7.0 min.", "BoltzTraP2, band interpolation and Boltzmann transport, 4 runs (14 atoms, 21 bands): from 4 s (82 irreducible k-points) to 17 s (1,504 irreducible k-points) on 4 vCPUs (AMD EPYC), summing to 32 s.", "Together these used 1.9 vCPU-hours."]}}